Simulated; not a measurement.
{"formula": "RbMnH3", "space_group": "P6_3/mmc", "property": "refractive index and optical absorption", "method": {"name": "r²SCAN by independent particles, moved to HSE06's gap, without excitons, local fields, phonons or spin–orbit coupling", "program": "dft", "known_error": "We have no test on magnets, and in our tests on 54 other crystals with direct gaps over 1.2 eV, it missed the refractive index measured below the gap by 3% on average."}, "notes": ["In a magnet one shift for all transitions is crude, and those within an ion's own shell, which colour many such crystals, are missing.", "The onsets share the error of HSE06's gap. In our tests on 44 magnetic insulators of 3d metals, HSE06 missed the measured gap, mostly an edge of absorption, by 0.7 eV on average, and was usually too wide.", "The remaining notes are on the crystal's structure and ground state.", "r²SCAN can choose the wrong magnetic order, or give one to a crystal that really has none."], "caution": "Some of these results are doubtful; see the notes after them.", "structure": {"cell": {"a": 6.076, "c": 5.124}, "sites": [["Rb", "2c", "1/3", "2/3", 0.25], ["Mn", "2a", 0, 0, 0], ["H", "6h", 0.8648, 0.7296, 0.25]], "relaxed_in": "r²SCAN", "starting_structure": "a calculated one, made by putting other elements into a structure from the Materials Project or the Crystallography Open Database and relaxing it with the learned potential PET-OMat"}, "values": {"refractive_index_at_long_wavelengths": 1.89, "electronic_permittivity": 3.58, "refractive_index_at_589_nm": 2.03, "refractive_index_at_589_nm_by_polarisation": {"across c": 1.9, "along c": 2.28}, "birefringence_at_long_wavelengths": 0.299, "birefringence_at_589_nm": 0.391, "abbe_number": null, "onset_of_direct_absorption_at_1_per_μm_eV": 2.67, "onset_above_band_gap_eV": 0.3, "onset_of_direct_absorption_at_10_per_μm_eV": 2.99, "direct_absorption_at_589_nm_per_μm": 0, "efficiency_of_an_ideal_solar_cell_0.5_μm_thick_by_direct_absorption_percent": 9.2}, "ground_state": {"method": "r²SCAN", "program": "dft", "energy_above_hull_meV_per_atom": 21, "magnetic_order": "antiferromagnetic"}, "notes_on_the_results": {"notes": ["Every transition is moved up by 1.17 eV, which makes the least direct gap 2.37 eV, as in HSE06. That is also its band gap, to within 0.02 eV.", "The transition across r²SCAN's least direct gap is forbidden or nearly so: its Kane energy 2|p|²/m is under 0.01 eV. No transition at that point up to 3.0 eV higher has a mean Kane energy of 1 eV.", "Some polarisation reaches 1 per μm at 2.58 eV, and at 2.74 eV all of them do, a spread of 0.16 eV. By axis, it is first reached at 2.67 eV across c and 2.66 eV along c.", "Up to 9 eV, the mean ε₂, smoothed by 0.1 eV, has 6 peaks, of which the lowest in energy and the most prominent are 5.1 at 3.5 eV, 4.5 at 4.5 eV, 3.9 at 6.0 eV and 3.5 at 8.8 eV.", "The mean index rises by 0.1857 from 656 to 486 nm, for an Abbe number of 5.6, which doesn't count, since the crystal absorbs at or near those wavelengths.", "Sunlight (AM1.5G) offers 8.0 mA/cm² above the band gap of 2.36 eV, of which a film 500 nm thick on a mirror, with no reflection at its front, absorbs 4.9. With only the radiative loss of a perfect absorber with that gap, a film's efficiency would be 9.2%.", "The order of its spins splits polarisations that the given structure makes alike, so the spread of the onsets is unsure, and the birefringence may owe something to that order.", "The remaining notes are on the crystal's structure and ground state.", "Against the structure on which the magnetic orders were first compared, the lowest one's relaxation strains the crystal by up to 3.1% and shifts atoms by up to 0.07 Å.", "Without a U, the gap in r²SCAN of a compound with moments on an open d shell can be several times too narrow."]}, "run_times": {"this_property": ["HSE06 single point with band energies (20 atoms, 24 k-points, bands at 6 k-points, spin-polarised): 28 s on 16 vCPUs (AMD EPYC).", "r²SCAN single point with independent-particle optics (20 atoms, 120 k-points, 60-point k-mesh for the optics, 141 bands, k·p interpolation between the k-points, spin-polarised): 53 s on 16 vCPUs (AMD EPYC).", "r²SCAN single point with independent-particle optics (20 atoms, 120 k-points, 1 k-point for the optics, 47 empty bands, spin-polarised): 22 s on 16 vCPUs (AMD EPYC).", "Together these used 27 vCPU-minutes."]}}